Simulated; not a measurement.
{"formula": "AgMg2InSe4", "space_group": "I-42m", "property": "point defect", "of": {"defect": "Ag vacancy"}, "method": {"name": "DD-RSH-CAM supercell at one k-point, with the atoms held where r²SCAN+rVV10 left them after a search in PBEsol, and corrected for its size", "program": "VASP 6.6.1, with our DFT code for the band gap and the permittivities, and pydefect 0.10.1 for the correction", "known_error": "This sort of defect wasn't checked systematically, but donors' levels deeper than 0.1 eV were 0.4 eV from measured ones on average, and anion vacancies' 0.2 eV."}, "notes": ["Charges from +1 to −1 were calculated, in a supercell of 48 atoms whose images lie 11.2 Å apart. There, at one mean-value k-point, away from Γ, VASP relaxed eight defect structures with PBEsol, and then, with r²SCAN+rVV10, the best at each charge that the defect held. A relaxation stops, often at its first step in the second functional, once it is predicted to gain under 4 meV more in the first or 8 meV in the second, and that gain is counted. One that runs out of steps may have up to 50 meV left. The size correction (after Kumagai and Oba) uses a static permittivity of 8.0 to 8.3 by axis.", "Only the nearest neighbours are listed, so longer bonds may be left out.", "The remaining notes are on the crystal's structure and ground state.", "r²SCAN+rVV10 puts Cu's and Ag's filled d levels too high, so such a compound's gap is typically 0.6 to 1.1 eV too narrow, and can close."], "caution": "Some of these results are doubtful; see the notes after them.", "structure": {"cell": {"a": 6.051, "c": 11.708}, "sites": [["Ag", "2a", 0, 0, 0], ["Mg", "4d", 0, 0.5, 0.25], ["In", "2b", 0, 0, 0.5], ["Se", "8i", 0.2457, 0.2457, 0.371]], "relaxed_in": "r²SCAN+rVV10", "starting_structure": "a calculated one from the Alexandria database"}, "values": {"host_band_gap_eV": 2.89, "stable_charges": [1, -1], "further_charges_may_be_stable": true, "transition_levels": [{"charges": "+1/-1", "above_valence_band_eV": 0.63, "below_conduction_band_eV": 2.25}]}, "ground_state": {"method": "r²SCAN+rVV10", "program": "our DFT code", "energy_above_hull_meV_per_atom": 17, "magnetic_order": "none"}, "notes_on_the_results": {"notes": ["VASP then ran DD-RSH-CAM on three of the defect's structures and on the perfect cell, with the atoms held. Those are the states that were stable in r²SCAN or might become so, and the hybrid hasn't tested any other charge. The valence-band top is the perfect cell's highest level, moved by r²SCAN's step from its k-point to the true top, and the gap of 2.9 eV is DD-RSH-CAM's by our DFT code. DD-RSH-CAM's share of exact exchange falls from 100% at short range to 18% at long range, which is the inverse of the crystal's electronic permittivity, and is half way between at 0.4 Å.", "As the Fermi level rises through the gap, the defect's charge goes from +1 to −1. (+1/−1) lies 0.63 eV above the valence-band top and 2.25 eV below the conduction-band bottom. It takes more than one electron at once, but there the charge 0 lies 0.08 eV higher, so near that a negative U isn't shown.", "Counting from the valence-band top, the study from r²SCAN+rVV10's energies, in HSE06's gap of 2.2 eV, has (0/−1) at 0.42 eV. That puts (0/−1) 1.79 eV below HSE06's conduction-band bottom. That study's energy at a charge of 0 isn't plain r²SCAN's, whose self-interaction tends to spread a carrier. The trapped hole's energy is taken from its orbital, as calculated in the same structure without that carrier.", "At a charge of −1, its 4 nearest Se (at first 2.65 Å away) move about 0.15 Å inwards. At a charge of +1, one Mg atom nearby moves 1.1 Å away from the site, and then has 3 Se at 2.47 to 2.52 Å, while one other Mg atom moves 0.9 Å away from the site.", "With self-interaction taken out, the study in r²SCAN traps a hole 0.42 eV from the valence-band top, at a charge of 0. Methods can differ by half an eV or more on such a carrier, even on one structure.", "No starting structure put a second hole into the first one's distortion, so a state with two may lie lower than any here, which would deepen its level or add one."]}, "run_times": {"this_property": ["Our DFT code, r²SCAN DFPT permittivity and Born charges with their ground state (8 atoms, 75 k-points, further k-points of its own for the field's response): 56 s on 4 vCPUs (AMD EPYC).", "Our DFT code, RPA@r²SCAN dielectric matrix at one q-point with its ground state (8 atoms, 4 k-points, 894 empty bands, 150 eV screening cutoff): 24 s on 16 vCPUs (AMD EPYC).", "Our DFT code, DD-RSH-CAM single point (8 atoms, 75 k-points): 48 s on 16 vCPUs (AMD EPYC).", "Our DFT code, r²SCAN single point, 2 runs (8 atoms): 8 s (75 k-points) and 13 s (200 k-points) on 4 vCPUs (AMD EPYC).", "Our DFT code, r²SCAN single point with band energies, 3 runs (8 atoms): from 8 s (75 k-points, bands at 3 k-points) to 15 s (75 k-points, bands at 49 k-points) on 4 vCPUs (AMD EPYC), summing to 34 s.", "Our DFT code, HSE06 single point (8 atoms, 75 k-points): 34 s on 16 vCPUs (AMD EPYC).", "Our DFT code, r²SCAN DFPT Γ-point phonons, permittivity and Born charges with their ground state (8 atoms, 75 k-points, further k-points of its own for the field's response): 42 s on 16 vCPUs (AMD EPYC).", "pydefect, finite-size charge corrections, 12 runs: 2 to 4 s each on 4 vCPUs (AMD EPYC), summing to 31 s.", "Its runs, timed or not, include those on the perfect crystal, and the semilocal search for the defect's structures."]}}